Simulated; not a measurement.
{"fragment": "Al(iPr-amd)(CH3)", "formula": "AlC9H20N2", "abbreviations": {"iPr-amd": "N,N'-diisopropylacetamidinate, C8H17N2"}, "face": "NiAl(110)", "about": "Part of a network of reactions for the thermal atomic layer deposition of NiAl on itself. The slab was cut from the crystal at rev-vdW-DF2's lattice (a = 2.881 Å), and is 6.2 Å thick, with its lowest 50% of atoms held and Al and Ni outermost. In rev-vdW-DF2 it had the lowest surface energy of 8 endings of 5 low-index faces that aren't polar, each in its smallest cell, at chemical potentials midway between those of the film's equilibria with its two neighbouring solids. In rev-vdW-DF2's tests of this slab with Cl, CO and an adatom, a finer k-mesh than the energies' moved an energy of adsorption by up to 0.02 eV (1.2%), a wider cell (where the site was the same) by 0.01 eV (1.1%), and more held layers by 0.04 eV (2.9%), where the percentages are of those energies' mean size.", "method": "Plane-wave PAW DFT. rev-vdW-DF2 made the structures and vibrations, from starts that learned potentials proposed, and r²SCAN+rVV10, optB88-vdW and RPBE are single points on those structures. optB88-vdW is close kin to rev-vdW-DF2, so their agreement shows little, and RPBE has no dispersion, so it binds large fragments too weakly. A star marks what is adsorbed. Each fragment is alone in its cell on a clean face, where a film that grows is crowded and rough. Energies are electronic, with no zero-point energy unless they say so. The slab is Al56Ni56, with its lowest 56 atoms held, in a cell of 1.64 nm² by 25 Å, with a dipole correction. Its k-mesh is 2×2 shifted for structures and 3×3 for energies, which are extrapolated from a Gaussian smearing of 0.2 eV. Each energy had a search for lower electronic states. rev-vdW-DF2's also tested for a magnet, and the other methods have spin only where it found one. Free molecules and solids were relaxed in rev-vdW-DF2 too, in cells and meshes of their own, and each method has one cutoff for them and the slab. Atoms count as bonded within 1.22 times the sum of their covalent radii plus 0.1 Å, and hollows of different stacking aren't told apart. Wavenumbers are with the slab held still, so by the reduced mass the stretch of a bond to one of its atoms is too low, by up to about half where that atom is much the lighter.", "search": "The learned potential PET-MAD relaxed 112 starts, which were made by docking it at random sites. It then tried 96 changes to the lowest. Another learned potential relaxed 144 more starts. DFT relaxed 4 of the proposed structures.", "known_errors": ["Against 9 binding energies of H, O and small molecules on Ru, Rh and Ir, derived from measurements, the mean absolute error was 0.33 eV (29% of the mean size) in rev-vdW-DF2, 0.49 (43%) in r²SCAN+rVV10, 0.33 (29%) in optB88-vdW and 0.29 (25%) in RPBE. In rev-vdW-DF2, all of them were too strong. RPBE's error is mostly that of NH₃ and two alkanes, which it binds too weakly or not at all. In rev-vdW-DF2, 7 differences between them of over 0.2 eV (0.61 on average) were 25% off, and 100% had the right sign. So rev-vdW-DF2 missed our pass mark (0.2 eV and 25%, with differences under 50% off and 85% right in sign). Trends between faces are barely tested. No measured case had a halogen, a precursor or a large ligand, or was on Mo or a compound.", "In all 26 whole reactions that were checked against tabulated enthalpies (of metal halides, carbonyls and RuO₄), all four methods put the way from the gaseous precursor to the film too far uphill, by a mean 1.6 to 1.9 eV a molecule (47% to 57% of the mean size). Their spread doesn't show this error, and how it's shared among the steps is unknown.", "A random 75 early fragments were searched again, about three times as hard and from another seed. In rev-vdW-DF2 that found a state over 0.1 eV lower (3% of a mean formation energy) in 6 of them, by at most 0.8 eV. The larger ones among them had had about 50 to 65 starts on PET-MAD, where later ones have 112."], "first_starts_that_became_something_else_on_PET-MAD": {"Al(iPr-amd)* + CH3*": 1}, "formation_energy_eV": {"reaction": "Al(solid) + 9 CH4(g) + 2 NH3(g) → Al(iPr-amd)(CH3)* + 11 H2(g)", "rev-vdW-DF2": 4.67, "r²SCAN+rVV10": 5.44, "optB88-vdW": 4.29, "RPBE": 8.15, "range": "3.86 eV, 68% of their mean size (1.15 eV without RPBE)", "signs": "agree"}, "in_rev-vdW-DF2": {"bonded": "Al to 1 Al and 1 Ni; N to 1 Al", "bonds_to_the_slab_Å": {"Al1–Ni(s)": [2.37], "Al1–Al(s)": [2.95], "N11–Al(s)": [2.17]}, "own_bonds_Å": {"Al1–C2": 1.98, "Al1–C10": 2.45, "C6–C10": 1.49, "Al1–N11": 2.04, "C10–N11": 1.4, "N11–C12": 1.5, "C12–C14": 1.53, "C12–C18": 1.53, "Al1–N22": 1.99, "C10–N22": 1.31, "N22–C23": 1.47, "C23–C25": 1.52, "C23–C29": 1.53}, "bader_charge_e": 0.43, "bader_charges_e": {"Al1": 2.15, "C2": -0.71, "C6": 0.01, "C10": 0.94, "N11": -1.43, "C12": 0.32, "C14": 0.02, "C18": 0.0, "N22": -1.33, "C23": 0.34, "C25": 0.01, "C29": 0.03}, "work_function_eV": {"clean": 4.87, "with_it": 3.85}, "d_band_centre_of_the_bonded_atoms_when_clean_eV": -1.54, "largest_move_of_a_slab_atom_Å": 0.29, "wavenumbers_cm-1": "33 41 55 68 81 92 108 110 115 137 144 176 178 201 210 216 226 248 251 269 280 290 314 357 380 396 426 447 488 565 598 619 638 662 666 766 825 863 899 905 914 923 934 975 1011 1046 1101 1109 1115 1139 1150 1163 1173 1248 1285 1303 1315 1340 1347 1349 1357 1367 1371 1396 1401 1401 1414 1427 1428 1432 1435 1447 1448 1450 1456 1541 2861 2880 2908 2914 2917 2936 2945 2951 2977 2986 2987 2996 3000 3006 3012 3014 3019 3032 3036 3037", "poses_and_their_eV_above_it_on_the_structures_mesh": [["Al to 1 Al and 1 Ni; N to 1 Al", 0.0], ["Al to 1 Al and 1 Ni; N to 1 Al", 0.05], ["Al to 1 Al and 1 Ni", 0.11], ["Al to 2 Al and 1 Ni; N to 1 Al", 0.12]], "structure_Å": "Al1 0.00 0.00 2.18; C2 -0.66 1.40 3.41; H3 -0.14 2.36 3.28; H4 -0.56 1.10 4.46; H5 -1.73 1.59 3.22; C6 1.95 -3.18 3.47; H7 2.38 -3.08 4.48; H8 2.76 -3.37 2.76; H9 1.27 -4.04 3.47; C10 1.23 -1.93 3.07; N11 1.84 -0.84 2.45; C12 3.02 -0.19 3.12; H13 3.28 0.63 2.43; C14 2.62 0.42 4.46; H15 2.27 -0.35 5.17; H16 1.83 1.17 4.34; H17 3.49 0.92 4.91; C18 4.25 -1.08 3.28; H19 5.13 -0.44 3.46; H20 4.17 -1.78 4.12; H21 4.46 -1.65 2.36; N22 -0.07 -1.75 3.12; C23 -1.04 -2.71 3.68; H24 -0.92 -3.68 3.16; C25 -2.45 -2.18 3.42; H26 -3.20 -2.89 3.78; H27 -2.63 -2.02 2.34; H28 -2.60 -1.22 3.94; C29 -0.82 -2.89 5.18; H30 -0.91 -1.92 5.69; H31 0.17 -3.31 5.42; H32 -1.58 -3.57 5.59; Al(s) 2.03 -1.01 0.29; Ni(s) -0.33 -0.13 -0.16"}, "run_times": ["a search for a fragment's poses with the learned potential PET-MAD (144 atoms): 1,346 s on 16 vCPUs (AMD EPYC).", "relaxations with a learned potential, and not DFT (144 atoms): 48 s on one shared H100.", "rev-vdW-DF2 relaxation of a slab, 5 runs (112 to 144 atoms): 39 to 677 s each on 16 vCPUs (AMD EPYC).", "rev-vdW-DF2 single point on a slab, with a search for lower electronic states, 3 runs (112 to 144 atoms): 30 to 438 s each on 16 vCPUs (AMD EPYC).", "r²SCAN+rVV10 single point on a slab, with a search for lower electronic states, 2 runs (112 to 144 atoms): 181 to 322 s each on 16 vCPUs (AMD EPYC).", "optB88-vdW single point on a slab, with a search for lower electronic states, 2 runs (112 to 144 atoms): 49 to 109 s each on 16 vCPUs (AMD EPYC).", "RPBE single point on a slab, with a search for lower electronic states, 2 runs (112 to 144 atoms): 39 to 94 s each on 16 vCPUs (AMD EPYC).", "rev-vdW-DF2 force constants of an adsorbate by finite differences in the DFT code, 6 runs (144 atoms): 713 to 1,330 s each on 16 vCPUs (AMD EPYC)."]}